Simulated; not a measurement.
{"property": "migration barrier of a dopant or an impurity", "host": "SiC", "host_structure": "3C", "guest": "S", "defect": "interstitial S", "charge": 2, "unpaired_electrons": 0, "choice_of_charge": "A rough first look in r²SCAN tried the charges +2, 0 and −2, and set aside −2, for which it had no lowest form that held its carriers. This one was taken as the lowest of the rest over part of the gap. It needn't be the stable one at a given Fermi level.", "definition": "The highest point of the lowest path that was found on which the guest can travel without end in at least one direction, counted from the defect's lowest form (a form is a relaxed local minimum), at a fixed charge and spin. As for diffusion in equilibrium, the path needn't pass through that form, though a guest that starts there has to get out of it first. The guest may take a host atom's site while that atom stays beside it (within 3.3 Å for the lowest form, unless the path has a lower one, and about 4.7 Å on the way, or 0.3 Å more in the larger cell). It leaves out the energy to form the defect, and any trapping at others.", "method": "Plane-wave PAW DFT in our DFT code, on the host's r²SCAN lattice, with the supercell fixed and all atoms free. Forms were relaxed from many starts and joined by climbing-image elastic bands, in r²SCAN at 420 eV, in 128 sites with one mean-value k-point. The search then went on from its low forms and hops in 250 sites with one mean-value k-point. In all it took 347 relaxations and 293 bands in r²SCAN. r²SCAN's barrier is from single points on the deciding structures, at 520 eV with 2×2×2 k-points. HSE06's adds to each of those the change from r²SCAN to HSE06 in the 128-site cell, where both relaxed the forms and the bands. HSE06 had no search of its own. The barrier has no spin polarisation. Single points at 420 eV, with the searches' k-points, then tested the lowest form and the highest saddle against r²SCAN's triplet and, if that lay under 2.5 eV above, against a start with opposite spins. Warnings about magnetism can come from those. A charged cell has a uniform background, and no correction, which would nearly cancel in a barrier. There is no zero-point, thermal, spin–orbit or added dispersion term.", "known_errors": "Against measured barriers of interstitials, r²SCAN missed 13 in covalent semiconductors, mostly silicon, by 0.11 eV on average (at worst 0.75 too low); 5 of H, Li and He in TiO₂, SnO₂ and In₂O₃ by 0.42 eV on average (at worst 1.15 too low); and 10 loosely measured ones, most in nitrides, by 0.43 eV on average (at worst 1.15 too low). HSE06 did about as well. None was of a halogen or in HfO₂, ZrO₂ or Al₂O₃, and a measured barrier can include trapping or be along a harder direction. The search can miss a lower form or path. A second one, with other random starts and twice the effort, moved 3 of 97 barriers by over 0.1 eV. VASP, on the same structures, came within 0.02 eV of 18 r²SCAN barriers of closed-shell defects in hosts with a gap, on average, and 0.11 at worst.", "migration_barrier_eV": {"r2SCAN": 2.47, "HSE06": 2.48}, "r2SCAN_barrier_is_for_travel": "in all three dimensions", "directions": {"about": "These are r²SCAN's as relaxed, and those by extent count from form A. Directions and planes are in the conventional cell, and stand for their equivalents, which together may span more dimensions than one path does. All but the lowest had a lighter search, and so are upper bounds.", "r2SCAN_barriers_by_extent_of_travel_eV": {"in all three dimensions": 2.44}, "if_it_never_rests_on_a_host_site": {"r2SCAN_barrier_eV": 0.91, "from_a_form_whose_r2SCAN_energy_is_eV": 1.52, "which_is": "S 0.9 Å from a site of Si, with a displaced Si atom 2.0 Å from it. Nearest to the guest are 2 C at 1.77 Å and 1 Si at 2.02 Å."}}, "path": {"about": "Structures and energies here are r²SCAN's as relaxed, before the final single points, and energies count from form A. A letter stands for all of a form's copies by symmetry, and a hop may be taken either way. Up to five of the lowest forms are listed, with those on the path. Other atoms than those named may lie well off their sites. A hop's end can differ from its form's energy, since with few k-points the copies do, and since nearly alike structures count as one form.", "forms": {"A": {"r2SCAN_energy_eV": 0.0, "is": "S on a site of C, with a displaced C atom 3.6 Å from it. Nearest to the guest are 4 Si at 2.12 to 2.24 Å."}, "B": {"r2SCAN_energy_eV": 0.25, "is": "S on a site of C, with a displaced C atom 2.7 Å from it. Nearest to the guest are 4 Si at 2.16 to 2.21 Å."}, "C": {"r2SCAN_energy_eV": 0.44, "is": "S on a site of C, with a displaced C atom 3.1 Å from it. Nearest to the guest are 4 Si at 2.20 to 2.22 Å."}, "D": {"r2SCAN_energy_eV": 0.78, "is": "S on a site of C, with a displaced C atom 2.5 Å from it. Nearest to the guest are 4 Si at 2.16 to 2.20 Å and 1 C at 2.49 Å."}, "E": {"r2SCAN_energy_eV": 0.91, "is": "S on a site of C, with a displaced C atom 3.0 Å from it. Nearest to the guest are 4 Si at 2.17 to 2.19 Å."}, "F": {"r2SCAN_energy_eV": 1.52, "is": "S 0.9 Å from a site of Si, with a displaced Si atom 2.0 Å from it. Nearest to the guest are 2 C at 1.77 Å and 1 Si at 2.02 Å."}, "G": {"r2SCAN_energy_eV": 1.96, "is": "S 0.8 Å from a site of C, with a displaced C atom 1.6 Å from it. Nearest to the guest are 1 C at 1.64 Å and 1 Si at 2.09 Å."}}, "hops": [{"hop": 1, "between": ["A", "B"], "largest_moves": "C by 0.7 Å and C by 0.7 Å", "r2SCAN_energies_along_it_eV": [0.0, 0.21, 0.49, 0.37, 0.29]}, {"hop": 2, "between": ["G", "B"], "largest_moves": "C by 1.9 Å and S by 0.8 Å", "r2SCAN_energies_along_it_eV": [1.96, 2.17, 1.64, 1.64, 1.13, 0.25]}, {"hop": 3, "between": ["G", "F"], "largest_moves": "S by 1.1 Å, Si by 0.9 Å and C by 0.9 Å", "r2SCAN_energies_along_it_eV": [1.96, 2.44, 1.97, 1.64, 1.5], "is_the_highest": true}, {"hop": 4, "between": ["B", "B"], "largest_moves": "C by 1.6 Å", "r2SCAN_energies_along_it_eV": [0.35, 0.63, 1.25, 1.36, 1.3, 0.59, 0.35]}], "a_sequence_of_hops_that_repeats": [1, 1, 2, 3, 3, 2, 4], "at_the_highest_saddle": "Nearest to the guest are 1 C at 1.66 Å, 1 Si at 2.00 Å and 1 C at 2.08 Å."}, "other_spins_with_energies_over_this_lowest_form": [{"unpaired_electrons": 2, "lowest_form_eV": {"r2SCAN": 0.1, "HSE06": 0.18}, "top_of_its_path_eV": {"r2SCAN": 2.88, "HSE06": 3.03}}], "r2SCAN_as_relaxed_by_sites_in_the_supercell_eV": {"128": 2.51, "250": 2.44, "128, for the larger cell's form and saddle": 2.51}, "structures": {"about": "The cells are the host's r²SCAN ones. The atoms are those within 4.5 Å of the guest, in Å from it, as r²SCAN relaxed them. The saddle needn't lie beside the lowest form.", "space_group": "F-43m (216)", "conventional_cell_ang": [[4.356, 0.0, 0.0], [0.0, 4.356, 0.0], [0.0, 0.0, 4.356]], "supercell_ang": [[0.0, 10.891, 10.891], [10.891, 0.0, 10.891], [10.891, 10.891, 0.0]], "lowest_form": ["S 0.00 0.00 0.00", "Si 1.22 -1.22 1.23", "Si 1.20 1.30 -1.28", "Si -1.30 -1.20 -1.28", "Si -1.29 1.29 1.30", "C -1.97 1.95 -0.35", "C 2.16 -2.16 -0.03", "C 2.14 0.06 2.18", "C -0.06 -2.14 2.18", "C 2.15 0.05 -2.23", "C -0.05 -2.15 -2.23", "C 2.14 2.26 -0.03", "C -2.27 -2.14 -0.03", "C -0.03 2.27 2.19", "C -2.27 0.03 2.19", "C -0.02 2.25 -2.28", "C -2.25 0.01 -2.29", "Si 3.23 -1.03 -1.12", "Si 1.03 -3.23 -1.12", "Si 3.22 1.15 1.07", "Si -1.15 -3.22 1.07", "Si 1.04 1.15 3.27", "Si -1.15 -1.04 3.27", "C -2.50 2.51 0.77", "Si 1.03 -1.03 -3.32", "Si 1.02 3.34 1.06", "Si -3.35 -1.03 1.06", "Si -1.14 1.14 -3.34", "Si -1.08 3.36 -1.23", "Si -3.36 1.08 -1.24", "C 4.29 0.06 -0.03", "C -0.07 -4.29 -0.03", "C -0.07 0.07 4.33", "C -0.06 0.06 -4.40", "C -0.09 4.41 -0.03", "C -4.41 0.09 -0.03"], "highest_saddle": ["S 0.00 0.00 0.00", "C -0.04 1.50 -0.70", "Si 1.80 -0.40 0.79", "C 0.15 -1.20 1.69", "Si -1.16 -0.21 -1.84", "C -2.17 -1.23 -0.60", "Si -1.01 -2.31 0.50", "Si -1.11 2.31 0.55", "C -2.05 1.03 1.59", "C 2.51 -1.30 -0.59", "Si -0.97 -0.04 2.73", "C 0.14 -1.17 -2.76", "Si 1.25 -2.27 -1.66", "Si 1.30 2.23 -1.71", "C 2.42 1.03 1.67", "Si -3.18 -0.07 0.51", "C 0.14 -3.33 -0.56", "C 0.13 3.22 1.62", "C -2.08 1.05 -2.78", "Si 1.22 2.11 2.70", "C 2.31 1.01 -2.71", "Si 1.31 -2.31 2.77", "Si 3.47 -0.08 -1.67", "C 0.15 1.02 3.79", "C -2.14 3.30 -0.59", "Si 1.23 -0.06 -3.84", "C 2.35 3.22 -0.55", "Si 3.46 2.13 0.51", "Si -3.17 2.14 -1.66", "C -2.06 -3.35 1.62", "C 0.12 3.24 -2.77", "Si 3.54 -2.36 0.53", "Si -3.21 -2.31 -1.69", "C -4.23 1.03 -0.58", "C 2.35 -3.36 1.61", "C -2.04 -1.16 3.78", "Si 3.50 -0.08 2.78"]}, "warnings_in_any_run_including_those_set_aside": {"cutoff_below_recommended": "The cutoff of 420 eV is below the recommended 500 eV.", "lost_moment": "An atom or the cell lost its initial magnetic moment.", "neb_end_point": "The last end point is at least 0.022 eV higher than another geometry on the same side of the energy maximum, so the barrier from this end point is underestimated.", "barrier_in_doubt": "The path is highest at an end point, so it has no barrier, to the accuracy of force_tolerance.", "changed_spin": "The magnetic moment of an atom or the cell changed by 0.1 Bohr magnetons between two SCF runs.", "neb_electronic_states": "The barrier may be based on energies from two different electronic states.", "gap_may_close": "The band gap may be spurious or overestimated because this calculation uses exact exchange with too few k-points."}, "run_times": ["a first look at one charge, with several r²SCAN relaxations side by side, in our DFT code (129 atoms): 252 s on 16 vCPUs (AMD EPYC).", "a stretch of the search, which is many r²SCAN relaxations and elastic bands, in our DFT code, 16 runs (129 to 251 atoms): 2,277 to 8,518 s each on 16 vCPUs (AMD EPYC, Intel Xeon).", "r²SCAN single point, in our DFT code, 6 runs (129 atoms): 15 to 29 s each on 16 vCPUs (AMD EPYC, Intel Xeon).", "r²SCAN single point, at the higher cutoff and on the finer mesh, in our DFT code, 7 runs (251 atoms): 117 to 399 s each on 16 vCPUs (AMD EPYC, Intel Xeon).", "relaxations in r²SCAN and then in HSE06, in our DFT code, 2 runs (129 atoms): 83 to 244 s each on 16 vCPUs (AMD EPYC, Intel Xeon).", "elastic bands in r²SCAN and then in HSE06, with their ends' relaxations, in our DFT code, 5 runs (129 atoms): 424 to 2,251 s each on 16 vCPUs (AMD EPYC, Intel Xeon).", "HSE06 single point, in our DFT code, 2 runs (129 atoms): 55 to 205 s each on 16 vCPUs (AMD EPYC, Intel Xeon).", "r²SCAN single points that test a closed shell against spin-polarised states, in our DFT code (251 atoms): 267 s on 16 vCPUs (AMD EPYC).", "r²SCAN and HSE06 single points that test a closed shell against spin-polarised states, in our DFT code, 2 runs (129 atoms): 373 to 413 s each on 16 vCPUs (AMD EPYC)."]}